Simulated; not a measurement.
{"material": "amorphous Zr₀.₉Al₀.₁O₁.₉₅ on Si", "family": "amorphous insulators on silicon, germanium and other cubic channels", "design": {"channel": "Si", "host": "Zr", "guest": "Al", "share": 0.1, "nitrogen": 0}, "what": "one periodic stack of amorphous Zr₀.₉Al₀.₁O₁.₉₅ and Si(001), with two interfaces", "formula": "Al4Zr34O90Si88", "method": "A stack is periodic, with two abrupt interfaces on Si(001), and has no native oxide, interlayer, hydrogen or fixed charge. The insulator has just enough extra anions to take the electrons of the faces' cut bonds. The insulator was melted and quenched between the faces by the learned potential PET-MAD, with every mass set to 25 u, under restraints that keep the channel whole, its back bonds free of anions, the anions apart and the film unpolarised. Then r²SCAN relaxed it for up to about eight steps at one k-point, with the channel's inner planes held, and lined up the two sides by the potentials at their atoms. The insulator's edges are medians over 6 cells of the glass alone, which PET-MAD quenched and r²SCAN relaxed. They are from PBE0 with 1/ε∞ of exact exchange, in one snapshot of PET-MAD's zero-point and 300 K vibrations. The channel's edges are HSE06's at r²SCAN's lattice, with the valence edge raised as spin–orbit coupling raises r²SCAN's. The code is our DFT code, but for the channel's lattice and spin–orbit shift and the glass's ε∞, which are VASP's.", "check_against_measurements": {"summary": "This method failed its check, against internal photoemission from one group on 12 channels and photoemission from seven groups on silicon. Between channels, a change in the insulator's conduction edge over the channel's valence edge was 0.68 eV off (root mean square), where 0.5 was allowed and predicting no change gives 0.70. A change of insulator was 0.69 eV off for electrons, against 0.64, and 0.87 for holes, against 0.92. Without silica, both were about twice as far off as predicting no change. Against internal photoemission, the conduction edges of insulators other than silica lay 0.5 eV too low on silicon, on average, and 0.5 eV too high on germanium. Barriers for holes were 0.7 eV too high on average, and Al₂O₃'s and HfO₂'s on silicon 0.9 to 2.3 eV too high. Nine of the alloy channels weren't compared, SiGe among them. The channel's gap, which the barrier for electrons subtracts, is unchecked, as are the density, the permittivity and the bonds.", "properties": {}}, "caveats": ["The potential feels no long-range field, and it sets where the ions near the interface end up, and so the interface's dipole. Melting eight pairs again in r²SCAN moved their mean barriers by up to 0.7 eV, and the standard errors leave that out.", "A stack has a gap if r²SCAN gives it over 0.3 eV at its one k-point. The others are averaged in, and the mean is unsound if they are the majority.", "By our own rule, a cell is partly crystallised if its cations' strongest Bragg peak is over half a perfect crystal's. Glassy ones have 0.15 to 0.4 of it, and some lie between.", "The hybrid's gaps of these glasses can miss those of real films by about 2 eV either way. Silica's is 9.9 eV against a measured 8.9 (Afanas'ev and Stesmans, 2000)."], "why_null": "On silicon, melts by this potential put the conduction edges of Al₂O₃, AlN and ZrO₂ 0.9 to 1.7 eV below those from internal photoemission, so such melts' barriers are left null where the cations are mostly Al or mostly Zr.", "against_photoemission": "This very pair wasn't compared. In the check's ZrO₂ on Si, the insulator's conduction edge over the channel's valence edge is 0.57 eV below the median of 3 series of measurements (whose values span 1.0 eV), and the barrier for holes is 0.30 eV above the median of 3 series of measurements (whose values span 0.6 eV). This design may miss by another amount.", "this_stack": {"electron_barrier_ev": null, "hole_barrier_ev": null, "r2scan_gap_at_one_k_point_ev": 1.287}, "mean_of_all_stacks": {"electron_barrier_ev": null, "hole_barrier_ev": null, "percent_with_a_gap": 100.0}, "partly_crystallised": false, "strongest_bragg_peak_of_the_cations": 0.445, "mean_atom_of_the_channel_faces": {"bonds_to_insulator_anions": 2.062, "bonds_to_insulator_cations": 0.0, "bonds_along_the_face": 0.0, "share_with_under_four_bonds": 0.0}, "largest_force_left_ev_angstrom": 0.147, "quench_ps": 13.8, "structure_from_learned_potential": {"lattice_angstrom": [[10.88, 0.0, 0.0], [0.0, 10.88, 0.0], [0.0, 0.0, 30.63]], "sites_fractional": [["Si", 0.0305, 0.0189, 0.4468], ["Si", 0.2347, 0.2283, 0.4413], ["Si", 0.9925, 0.4881, 0.4445], ["Si", 0.2796, 0.7755, 0.4448], ["Si", 0.4849, 0.9821, 0.4395], ["Si", 0.7771, 0.2765, 0.4506], ["Si", 0.5254, 0.5292, 0.4411], ["Si", 0.7324, 0.7348, 0.4411], ["Si", 0.1287, 0.3761, 0.3998], ["Si", 0.3748, 0.1229, 0.397], ["Si", 0.1316, 0.878, 0.4007], ["Si", 0.3782, 0.6308, 0.3988], ["Si", 0.6313, 0.3748, 0.4025], ["Si", 0.8777, 0.1257, 0.4051], ["Si", 0.6264, 0.8744, 0.3968], ["Si", 0.8805, 0.6274, 0.4002], ["Si", 0.9981, 0.2502, 0.3566], ["Si", 0.25, 0.9996, 0.3537], ["Si", 0.0044, 0.7532, 0.3563], ["Si", 0.252, 0.5028, 0.3559], ["Si", 0.5038, 0.2524, 0.3564], ["Si", 0.754, 0.0052, 0.3567], ["Si", 0.5013, 0.7513, 0.3533], ["Si", 0.7533, 0.4999, 0.3559], ["Si", 0.125, 0.125, 0.3108], ["Si", 0.375, 0.375, 0.3108], ["Si", 0.125, 0.625, 0.3108], ["Si", 0.375, 0.875, 0.3108], ["Si", 0.625, 0.125, 0.3108], ["Si", 0.875, 0.375, 0.3108], ["Si", 0.625, 0.625, 0.3108], ["Si", 0.875, 0.875, 0.3108], ["Si", 0.0, 0.0, 0.2664], ["Si", 0.25, 0.25, 0.2664], ["Si", 0.0, 0.5, 0.2664], ["Si", 0.25, 0.75, 0.2664], ["Si", 0.5, 0.0, 0.2664], ["Si", 0.75, 0.25, 0.2664], ["Si", 0.5, 0.5, 0.2664], ["Si", 0.75, 0.75, 0.2664], ["Si", 0.125, 0.375, 0.222], ["Si", 0.375, 0.125, 0.222], ["Si", 0.125, 0.875, 0.222], ["Si", 0.375, 0.625, 0.222], ["Si", 0.625, 0.375, 0.222], ["Si", 0.875, 0.125, 0.222], ["Si", 0.625, 0.875, 0.222], ["Si", 0.875, 0.625, 0.222], ["Si", 0.0, 0.25, 0.1776], ["Si", 0.25, 0.0, 0.1776], ["Si", 0.0, 0.75, 0.1776], ["Si", 0.25, 0.5, 0.1776], ["Si", 0.5, 0.25, 0.1776], ["Si", 0.75, 0.0, 0.1776], ["Si", 0.5, 0.75, 0.1776], ["Si", 0.75, 0.5, 0.1776], ["Si", 0.125, 0.125, 0.1332], ["Si", 0.375, 0.375, 0.1332], ["Si", 0.125, 0.625, 0.1332], ["Si", 0.375, 0.875, 0.1332], ["Si", 0.625, 0.125, 0.1332], ["Si", 0.875, 0.375, 0.1332], ["Si", 0.625, 0.625, 0.1332], ["Si", 0.875, 0.875, 0.1332], ["Si", 0.9972, 0.0017, 0.086], ["Si", 0.2476, 0.2507, 0.0865], ["Si", 0.9958, 0.5022, 0.0893], ["Si", 0.2493, 0.7502, 0.0886], ["Si", 0.4947, 0.002, 0.088], ["Si", 0.7491, 0.2506, 0.0877], ["Si", 0.4994, 0.4982, 0.0871], ["Si", 0.7488, 0.7506, 0.0875], ["Si", 0.1112, 0.3732, 0.0442], ["Si", 0.3672, 0.1207, 0.0408], ["Si", 0.121, 0.8685, 0.0433], ["Si", 0.3705, 0.6217, 0.0434], ["Si", 0.6187, 0.3684, 0.0417], ["Si", 0.8748, 0.133, 0.0403], ["Si", 0.6192, 0.8745, 0.0441], ["Si", 0.8735, 0.6246, 0.043], ["Si", 0.9722, 0.2836, 0.9917], ["Si", 0.2338, 0.997, 0.9969], ["Si", 0.02, 0.7243, 0.9969], ["Si", 0.2185, 0.5154, 0.0028], ["Si", 0.516, 0.2188, 0.9957], ["Si", 0.7262, 0.0196, 0.0016], ["Si", 0.469, 0.7721, 0.0002], ["Si", 0.7605, 0.4837, 0.0004], ["Zr", 0.1408, 0.6332, 0.5393], ["O", 0.7772, 0.5517, 0.5361], ["Zr", 0.8852, 0.4098, 0.5353], ["O", 0.2746, 0.438, 0.9622], ["O", 0.0917, 0.9139, 0.7826], ["O", 0.348, 0.6687, 0.6756], ["O", 0.2846, 0.17, 0.6915], ["O", 0.2416, 0.7132, 0.5917], ["O", 0.8817, 0.9385, 0.6961], ["Zr", 0.8645, 0.8739, 0.909], ["O", 0.7386, 0.0067, 0.8692], ["O", 0.9734, 0.4816, 0.8089], ["O", 0.7002, 0.1628, 0.5994], ["Al", 0.3563, 0.8644, 0.9271], ["O", 0.673, 0.5359, 0.8557], ["O", 0.2693, 0.4941, 0.5571], ["Zr", 0.7897, 0.4257, 0.8271], ["Zr", 0.1745, 0.3618, 0.597], ["Zr", 0.7446, 0.9136, 0.7431], ["O", 0.4695, 0.2108, 0.6401], ["O", 0.2109, 0.0028, 0.5916], ["Zr", 0.4987, 0.7963, 0.6829], ["O", 0.4694, 0.274, 0.7551], ["O", 0.5563, 0.9659, 0.7277], ["O", 0.9717, 0.79, 0.8595], ["O", 0.0296, 0.7683, 0.5583], ["O", 0.7506, 0.5458, 0.7749], ["O", 0.0284, 0.5204, 0.4965], ["O", 0.7869, 0.7911, 0.4856], ["Zr", 0.3526, 0.3641, 0.9123], ["O", 0.4535, 0.5171, 0.8995], ["O", 0.319, 0.8516, 0.7312], ["O", 0.1297, 0.1297, 0.457], ["O", 0.5037, 0.7208, 0.8506], ["Zr", 0.3757, 0.073, 0.6075], ["O", 0.3027, 0.2892, 0.4827], ["O", 0.0184, 0.7594, 0.6587], ["Zr", 0.6069, 0.6292, 0.9103], ["O", 0.3243, 0.4604, 0.7327], ["O", 0.9682, 0.7793, 0.9516], ["Al", 0.5502, 0.2193, 0.8028], ["O", 0.1159, 0.0951, 0.9869], ["O", 0.4992, 0.6868, 0.7417], ["O", 0.4292, 0.2805, 0.8376], ["Zr", 0.3977, 0.3703, 0.5295], ["Zr", 0.9215, 0.4212, 0.6451], ["O", 0.236, 0.2224, 0.8873], ["O", 0.5241, 0.4876, 0.5828], ["O", 0.4867, 0.7464, 0.9456], ["O", 0.3838, 0.8799, 0.458], ["O", 0.5637, 0.0564, 0.4756], ["Zr", 0.6261, 0.1064, 0.5346], ["Zr", 0.0907, 0.1543, 0.684], ["Zr", 0.3786, 0.0199, 0.7264], ["Zr", 0.5988, 0.3211, 0.6126], ["O", 0.9139, 0.2098, 0.654], ["Zr", 0.8539, 0.1284, 0.8393], ["O", 0.2921, 0.2426, 0.5741], ["O", 0.5368, 0.2672, 0.5494], ["O", 0.862, 0.386, 0.9823], ["Al", 0.3617, 0.3782, 0.7863], ["O", 0.9914, 0.9514, 0.4911], ["O", 0.1898, 0.0022, 0.8554], ["Al", 0.127, 0.0734, 0.7915], ["O", 0.2065, 0.3386, 0.7956], ["O", 0.3148, 0.4308, 0.6384], ["O", 0.5623, 0.4105, 0.6692], ["Zr", 0.6925, 0.6018, 0.5916], ["O", 0.7516, 0.2599, 0.5031], ["O", 0.7766, 0.3982, 0.6], ["O", 0.4696, 0.4842, 0.4869], ["O", 0.894, 0.3114, 0.862], ["Zr", 0.1345, 0.8274, 0.8421], ["Zr", 0.4064, 0.3359, 0.6895], ["Zr", 0.1068, 0.1098, 0.9211], ["O", 0.2652, 0.7655, 0.8918], ["O", 0.1088, 0.6684, 0.7354], ["Zr", 0.0912, 0.3536, 0.842], ["O", 0.0227, 0.2646, 0.9416], ["O", 0.6297, 0.6312, 0.4529], ["O", 0.8871, 0.3843, 0.4606], ["O", 0.7841, 0.9522, 0.9602], ["O", 0.1236, 0.9704, 0.6735], ["Zr", 0.9409, 0.5854, 0.7535], ["O", 0.5255, 0.0632, 0.8172], ["O", 0.1242, 0.6202, 0.9833], ["O", 0.7953, 0.0289, 0.5404], ["O", 0.2457, 0.9849, 0.94], ["O", 0.6953, 0.5519, 0.9586], ["O", 0.939, 0.9463, 0.6043], ["O", 0.9207, 0.4679, 0.7063], ["O", 0.7023, 0.2653, 0.8121], ["Zr", 0.0432, 0.8519, 0.7204], ["O", 0.9574, 0.0351, 0.8922], ["Zr", 0.8785, 0.1272, 0.5962], ["O", 0.621, 0.1164, 0.9839], ["Zr", 0.5929, 0.6387, 0.7958], ["O", 0.8149, 0.0416, 0.7829], ["O", 0.8193, 0.605, 0.6394], ["Zr", 0.8772, 0.8659, 0.5346], ["O", 0.4931, 0.0156, 0.565], ["O", 0.362, 0.8747, 0.9879], ["O", 0.6871, 0.8037, 0.6848], ["O", 0.9792, 0.2576, 0.5656], ["O", 0.5353, 0.6996, 0.6233], ["Zr", 0.5977, 0.9034, 0.8516], ["Zr", 0.3039, 0.6472, 0.7434], ["O", 0.2222, 0.7095, 0.4883], ["Zr", 0.3356, 0.6167, 0.8586], ["O", 0.762, 0.7793, 0.5841], ["Zr", 0.1215, 0.8608, 0.6128], ["O", 0.4241, 0.528, 0.8037], ["O", 0.0966, 0.3382, 0.6547], ["O", 0.466, 0.2614, 0.9475], ["O", 0.0224, 0.4871, 0.5842], ["O", 0.704, 0.781, 0.8924], ["O", 0.0391, 0.1704, 0.8256], ["O", 0.8832, 0.7602, 0.7467], ["O", 0.2924, 0.0813, 0.7854], ["O", 0.4104, 0.9508, 0.6582], ["Zr", 0.8392, 0.7999, 0.646], ["O", 0.6638, 0.8151, 0.7957], ["Zr", 0.3529, 0.0954, 0.85], ["Zr", 0.3791, 0.5959, 0.6157], ["O", 0.2207, 0.4704, 0.8713], ["O", 0.0607, 0.1305, 0.7426], ["O", 0.4402, 0.9562, 0.8868], ["O", 0.2386, 0.6957, 0.808]]}, "structure_after_r2scan": {"lattice_angstrom": [[10.88, 0.0, 0.0], [0.0, 10.88, 0.0], [0.0, 0.0, 30.63]], "sites_fractional": [["Si", 0.0318, 0.0202, 0.4473], ["Si", 0.2342, 0.2277, 0.443], ["Si", 0.9935, 0.489, 0.4433], ["Si", 0.2806, 0.7748, 0.4447], ["Si", 0.4832, 0.9793, 0.4406], ["Si", 0.778, 0.2759, 0.4503], ["Si", 0.5268, 0.5289, 0.4404], ["Si", 0.7319, 0.7318, 0.4403], ["Si", 0.1311, 0.3754, 0.4005], ["Si", 0.3749, 0.1228, 0.3988], ["Si", 0.1319, 0.878, 0.4016], ["Si", 0.3785, 0.6301, 0.3991], ["Si", 0.6312, 0.3735, 0.4028], ["Si", 0.8783, 0.1247, 0.4058], ["Si", 0.6262, 0.8748, 0.3977], ["Si", 0.8812, 0.6279, 0.3998], ["Si", 0.9985, 0.2506, 0.3568], ["Si", 0.2506, 0.0002, 0.3542], ["Si", 0.0052, 0.7542, 0.356], ["Si", 0.2524, 0.5026, 0.3556], ["Si", 0.5029, 0.2511, 0.3566], ["Si", 0.7536, 0.0045, 0.3567], ["Si", 0.5014, 0.7516, 0.3535], ["Si", 0.7535, 0.499, 0.3558], ["Si", 0.125, 0.125, 0.3108], ["Si", 0.375, 0.375, 0.3108], ["Si", 0.125, 0.625, 0.3108], ["Si", 0.375, 0.875, 0.3108], ["Si", 0.625, 0.125, 0.3108], ["Si", 0.875, 0.375, 0.3108], ["Si", 0.625, 0.625, 0.3108], ["Si", 0.875, 0.875, 0.3108], ["Si", 0.0, 0.0, 0.2664], ["Si", 0.25, 0.25, 0.2664], ["Si", 0.0, 0.5, 0.2664], ["Si", 0.25, 0.75, 0.2664], ["Si", 0.5, 0.0, 0.2664], ["Si", 0.75, 0.25, 0.2664], ["Si", 0.5, 0.5, 0.2664], ["Si", 0.75, 0.75, 0.2664], ["Si", 0.125, 0.375, 0.222], ["Si", 0.375, 0.125, 0.222], ["Si", 0.125, 0.875, 0.222], ["Si", 0.375, 0.625, 0.222], ["Si", 0.625, 0.375, 0.222], ["Si", 0.875, 0.125, 0.222], ["Si", 0.625, 0.875, 0.222], ["Si", 0.875, 0.625, 0.222], ["Si", 0.0, 0.25, 0.1776], ["Si", 0.25, 0.0, 0.1776], ["Si", 0.0, 0.75, 0.1776], ["Si", 0.25, 0.5, 0.1776], ["Si", 0.5, 0.25, 0.1776], ["Si", 0.75, 0.0, 0.1776], ["Si", 0.5, 0.75, 0.1776], ["Si", 0.75, 0.5, 0.1776], ["Si", 0.125, 0.125, 0.1332], ["Si", 0.375, 0.375, 0.1332], ["Si", 0.125, 0.625, 0.1332], ["Si", 0.375, 0.875, 0.1332], ["Si", 0.625, 0.125, 0.1332], ["Si", 0.875, 0.375, 0.1332], ["Si", 0.625, 0.625, 0.1332], ["Si", 0.875, 0.875, 0.1332], ["Si", 0.9977, 0.0026, 0.0868], ["Si", 0.248, 0.2507, 0.0873], ["Si", 0.9955, 0.5026, 0.0899], ["Si", 0.25, 0.7499, 0.0892], ["Si", 0.4951, 0.0018, 0.0884], ["Si", 0.7499, 0.2507, 0.0881], ["Si", 0.4997, 0.4988, 0.0879], ["Si", 0.7481, 0.7515, 0.0882], ["Si", 0.1133, 0.3745, 0.0454], ["Si", 0.3682, 0.1223, 0.0417], ["Si", 0.1229, 0.8706, 0.0447], ["Si", 0.3727, 0.6224, 0.044], ["Si", 0.62, 0.3713, 0.0429], ["Si", 0.8775, 0.1342, 0.0408], ["Si", 0.6213, 0.876, 0.0442], ["Si", 0.8733, 0.6272, 0.0441], ["Si", 0.9745, 0.2863, 0.9941], ["Si", 0.2373, 0.9964, 0.9985], ["Si", 0.0199, 0.7283, 0.9997], ["Si", 0.2179, 0.5193, 0.0048], ["Si", 0.5172, 0.2228, 0.9984], ["Si", 0.7268, 0.0236, 0.0029], ["Si", 0.4705, 0.7738, 0.0015], ["Si", 0.7629, 0.4852, 0.0024], ["Zr", 0.1409, 0.6342, 0.5392], ["O", 0.7739, 0.5501, 0.5365], ["Zr", 0.8833, 0.4109, 0.5314], ["O", 0.2706, 0.4419, 0.9632], ["O", 0.0911, 0.9203, 0.7817], ["O", 0.3467, 0.6642, 0.6771], ["O", 0.2947, 0.1635, 0.6863], ["O", 0.2405, 0.7171, 0.5931], ["O", 0.8846, 0.9303, 0.698], ["Zr", 0.8648, 0.8766, 0.9109], ["O", 0.7396, 0.0058, 0.8693], ["O", 0.9747, 0.4748, 0.8094], ["O", 0.7096, 0.1708, 0.5981], ["Al", 0.3578, 0.8661, 0.9275], ["O", 0.6765, 0.5333, 0.8574], ["O", 0.2681, 0.4945, 0.558], ["Zr", 0.7914, 0.4199, 0.829], ["Zr", 0.1662, 0.3575, 0.5941], ["Zr", 0.7449, 0.9097, 0.7437], ["O", 0.4851, 0.2088, 0.6421], ["O", 0.1897, 0.0297, 0.6058], ["Zr", 0.4981, 0.7914, 0.6836], ["O", 0.4734, 0.2721, 0.7543], ["O", 0.5591, 0.9659, 0.7292], ["O", 0.9783, 0.7951, 0.8615], ["O", 0.0305, 0.7688, 0.5583], ["O", 0.752, 0.5376, 0.7766], ["O", 0.0271, 0.52, 0.4964], ["O", 0.7885, 0.7866, 0.4851], ["Zr", 0.351, 0.3666, 0.9146], ["O", 0.4531, 0.5187, 0.9011], ["O", 0.3332, 0.8433, 0.7343], ["O", 0.1296, 0.1302, 0.4602], ["O", 0.5067, 0.718, 0.8511], ["Zr", 0.3713, 0.0825, 0.613], ["O", 0.2977, 0.2885, 0.4858], ["O", 0.0153, 0.7552, 0.6573], ["Zr", 0.6088, 0.6285, 0.9117], ["O", 0.3258, 0.4566, 0.7337], ["O", 0.967, 0.785, 0.9545], ["Al", 0.5531, 0.2145, 0.8019], ["O", 0.1164, 0.0917, 0.9884], ["O", 0.5056, 0.6785, 0.7416], ["O", 0.4329, 0.2786, 0.8363], ["Zr", 0.3995, 0.3734, 0.5295], ["Zr", 0.9244, 0.4526, 0.6412], ["O", 0.2381, 0.2232, 0.8882], ["O", 0.5209, 0.4892, 0.5826], ["O", 0.4896, 0.7476, 0.9469], ["O", 0.3835, 0.8779, 0.4605], ["O", 0.5576, 0.0521, 0.4789], ["Zr", 0.6196, 0.1018, 0.537], ["Zr", 0.0969, 0.1385, 0.6765], ["Zr", 0.3821, 0.015, 0.7262], ["Zr", 0.6026, 0.3246, 0.6118], ["O", 0.9272, 0.1622, 0.6504], ["Zr", 0.8579, 0.1247, 0.8397], ["O", 0.298, 0.2442, 0.5774], ["O", 0.5389, 0.2688, 0.5497], ["O", 0.8649, 0.3882, 0.9839], ["Al", 0.3665, 0.3746, 0.7866], ["O", 0.9914, 0.9558, 0.4928], ["O", 0.1954, 0.0002, 0.8592], ["Al", 0.1254, 0.082, 0.7846], ["O", 0.2125, 0.3317, 0.7966], ["O", 0.3075, 0.429, 0.6397], ["O", 0.5566, 0.4184, 0.6675], ["Zr", 0.6864, 0.6088, 0.5905], ["O", 0.7584, 0.2618, 0.5041], ["O", 0.7785, 0.4056, 0.6031], ["O", 0.4706, 0.4821, 0.4864], ["O", 0.8995, 0.3056, 0.8628], ["Zr", 0.1382, 0.8323, 0.8417], ["Zr", 0.4064, 0.3365, 0.6887], ["Zr", 0.109, 0.1101, 0.923], ["O", 0.268, 0.7653, 0.8924], ["O", 0.1087, 0.6629, 0.7373], ["Zr", 0.0951, 0.3498, 0.842], ["O", 0.0279, 0.265, 0.9444], ["O", 0.6288, 0.631, 0.4549], ["O", 0.8863, 0.3866, 0.4598], ["O", 0.7833, 0.9584, 0.9606], ["O", 0.1341, 0.9493, 0.6798], ["Zr", 0.9395, 0.5787, 0.7545], ["O", 0.5247, 0.0596, 0.8171], ["O", 0.1235, 0.6242, 0.9858], ["O", 0.7879, 0.0213, 0.541], ["O", 0.2496, 0.9873, 0.9418], ["O", 0.6968, 0.5531, 0.9601], ["O", 0.9393, 0.9415, 0.6032], ["O", 0.9214, 0.4731, 0.7042], ["O", 0.7049, 0.2598, 0.8136], ["Zr", 0.0419, 0.84, 0.7227], ["O", 0.9583, 0.0385, 0.8936], ["Zr", 0.8851, 0.1268, 0.5905], ["O", 0.6222, 0.1214, 0.9857], ["Zr", 0.5965, 0.6346, 0.7966], ["O", 0.8166, 0.0353, 0.7835], ["O", 0.815, 0.6157, 0.6387], ["Zr", 0.8778, 0.8628, 0.5329], ["O", 0.4884, 0.0194, 0.5706], ["O", 0.3627, 0.8748, 0.9889], ["O", 0.686, 0.8077, 0.6839], ["O", 0.987, 0.2708, 0.5647], ["O", 0.5307, 0.6978, 0.6241], ["Zr", 0.5994, 0.9016, 0.8522], ["Zr", 0.3093, 0.643, 0.745], ["O", 0.2223, 0.7093, 0.4886], ["Zr", 0.3365, 0.6169, 0.8594], ["O", 0.7547, 0.7826, 0.5832], ["Zr", 0.1193, 0.8609, 0.6148], ["O", 0.4247, 0.5271, 0.8041], ["O", 0.0835, 0.334, 0.6502], ["O", 0.464, 0.2674, 0.9507], ["O", 0.0253, 0.5026, 0.5844], ["O", 0.7056, 0.7812, 0.8938], ["O", 0.0421, 0.1665, 0.8233], ["O", 0.8813, 0.7531, 0.7495], ["O", 0.2911, 0.0783, 0.7846], ["O", 0.4098, 0.9465, 0.6598], ["Zr", 0.8379, 0.8084, 0.6448], ["O", 0.6654, 0.8106, 0.7966], ["Zr", 0.3524, 0.0953, 0.8495], ["Zr", 0.3737, 0.5928, 0.6167], ["O", 0.2214, 0.4705, 0.8713], ["O", 0.0681, 0.1428, 0.7365], ["O", 0.4422, 0.9562, 0.887], ["O", 0.2424, 0.698, 0.8085]]}, "definitions": "The barrier for holes is the channel's valence edge less the insulator's, and that for electrons is the insulator's conduction edge less the channel's. By our own rule, the glass's valence edge passes over one filled level for every 20 anions, which in oxides usually puts it 0.2 to 0.7 eV under the highest, and with nitrogen can put it further. Its conduction edge passes over up to as many empty levels that are spread over fewer than ten atoms.", "run_times": ["r²SCAN and HSE06 on the channel's crystal in our DFT code (8 atoms): 26 s on 16 vCPUs (Intel Xeon).", "melt, quench and vibrations of the glass with PET-MAD, 6 runs (103 atoms): 2,084 to 2,220 s each on 4 vCPUs (AMD EPYC).", "r²SCAN relaxation of the glass in our DFT code, 6 runs (103 atoms): 127 to 911 s each on 16 vCPUs (AMD EPYC, Intel Xeon).", "levels of the glass in our DFT code, once with HSE06 and twice with dielectric-dependent PBE0, 6 runs (103 atoms): 203 to 425 s each on 16 vCPUs (AMD EPYC, Intel Xeon).", "melt and quench of the insulator on the channel with PET-MAD, 10 runs (216 atoms): 634 to 1,511 s each on 16 vCPUs (AMD EPYC, Intel Xeon).", "r²SCAN relaxation of the stack in our DFT code, 10 runs (216 atoms): 93 to 169 s each on 16 vCPUs (AMD EPYC, Intel Xeon)."]}